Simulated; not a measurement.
{"formula": "Fe14IrGa", "space_group": "Cmmm", "property": "magnetic ground state among collinear orders", "method": {"name": "r²SCAN", "program": "dft", "known_error": "On metals of V to Ni other than oxides and halides in our tests, it told rightly whether a magnet has a net moment or is an antiferromagnet in 82 of 96, made strong magnets' net moments 14% too large on average, and gave moments to 13 of 22 that have no magnetic order. Its competing phases and elements may have used any of our builds. Put on one zero, their energies agreed within 0.13 meV per atom in nine of ten, but about one magnetic run in fifty ended in another state."}, "notes": ["The moments are spins alone, and a site's is that within a sphere whose radius is about 0.4 of its atom's shortest bond.", "A label such as Fe1 counts that element's sites, in the structure's order.", "The values with spin–orbit coupling rest on a further run, with no atom moved and the spins started along c. All the others leave it out.", "Moments that are too large can reverse the polarisation's sign, as they do in iron.", "r²SCAN puts the magnetic metals Cr, Fe and Co too low in energy beside many of their compounds, so one that has been made can seem unstable, most of all where that element is among its competing phases.", "In our tests r²SCAN made most magnetic metals' net moments too large, a few by over half. A weak moment can be several times too large, and even a large one may not be real.", "The magnetic orders were compared without spin–orbit coupling, which is strong on Ir, and can change which is lowest."], "caution": "Some of these results are doubtful; see the notes after them.", "structure": {"cell": {"a": 5.816, "b": 8.198, "c": 8.131}, "sites": [["Fe", "2a", 0, 0, 0], ["Fe", "2b", 0.5, 0, 0], ["Fe", "4e", 0.25, 0.25, 0], ["Fe", "4f", 0.25, 0.25, 0.5], ["Fe", "8n", 0, 0.2482, 0.2494], ["Fe", "8o", 0.2506, 0, 0.2424], ["Ir", "2c", 0.5, 0, 0.5], ["Ga", "2d", 0, 0, 0.5]], "relaxed_in": "r²SCAN", "starting_structure": "a calculated one from the Alexandria database"}, "values": {"magnetic_order": "ferromagnetic", "kind_of_order_is_decided_in_this_method": true, "net_moment_μB_per_formula_unit": 38.16, "magnetisation_T": 2.29, "site_moments_μB": {"Fe1": 2.78, "Fe2": 2.74, "Fe3": 2.87, "Fe4": 2.81, "Fe5": 2.8, "Fe6": 2.84, "Ir": 0.77, "Ga": -0.11}, "spin_polarisation_at_fermi_level_percent": -39, "with_spin_orbit": {"sizes_of_spin_moments_μB": {"Fe": {"from": 2.76, "to": 2.88}, "Ir": 0.76}, "net_spin_moment_μB_per_formula_unit": 38.33}, "without_it_on_the_same_k_points": {"sizes_of_spin_moments_μB": {"Fe": {"from": 2.76, "to": 2.88}, "Ir": 0.79}, "net_spin_moment_μB_per_formula_unit": 38.4}, "list_of_orders": [{"order": "parallel spins", "energy_meV_per_magnetic_atom": 0}, {"order": "spins opposed in none of the Fe2–Fe6 pairs at 2.45 Å, none of the Fe1–Fe6 pairs at 2.45 Å, half of the Fe4–Fe5 pairs at 2.50 Å and none of the Fe4–Fe4 pairs at 2.91 Å", "energy_meV_per_magnetic_atom": 66}, {"order": "spins opposed in none of the Fe2–Fe6 pairs at 2.45 Å, none of the Fe1–Fe6 pairs at 2.45 Å, half of the Fe4–Fe5 pairs at 2.50 Å and all of the Fe4–Fe4 pairs at 2.91 Å", "energy_meV_per_magnetic_atom": 72}, {"order": "spins opposed in all of the Fe2–Fe6 pairs at 2.45 Å, none of the Fe1–Fe6 pairs at 2.45 Å, none of the Fe4–Fe5 pairs at 2.50 Å and none of the Fe4–Fe4 pairs at 2.91 Å", "energy_meV_per_magnetic_atom": 108}]}, "ground_state": {"method": "r²SCAN", "program": "dft", "energy_above_hull_meV_per_atom": 12}, "notes_on_the_results": {"notes": ["By their coarse meshes of k-points, the list's energies can be several meV off.", "The polarisation is averaged over about 0.1 eV, and is negative since it favours the minority spin.", "This is the lowest state found from 37 collinear starts. The list's distances and energies, per Fe, are from rougher runs with fewer k-points, on the structure relaxed from parallel spins. With the two compared states relaxed and with the full k-points, the best other state lies 62 meV per Fe higher. The list leaves out further states, from +113 up."]}}